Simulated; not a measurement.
{"formula": "Ba2BiSe4", "space_group": "Pbam", "property": "optical response and colour of a metal", "method": {"name": "r²SCAN+rVV10", "program": "dft", "known_error": "In our tests on 21 metals, its reflectance near 633 nm missed the measured one by 4 percentage points in the median, but by 19 to 28 in copper, TiN and AuAl₂, and in an earlier test by 38 in VN."}, "notes": ["The spectrum is that of independent particles, without local fields or spin–orbit coupling. The free electrons' damping isn't calculated, but taken as 0.1 eV. The transitions between bands are smeared by 0.1 eV, and their lifetimes, which would smooth peaks and dips, are left out.", "A reflectance is a flat surface's at normal incidence, and the colour is that of its mirror reflection in daylight. They and ε are means over polarisations. The film is free-standing and has that mean ε, and the sunlight is AM1.5G. The sphere is far smaller than the wavelength, and a value for a range is a mean over photon energy. The dip is the lowest clear local minimum from 390 to 750 nm, and its place is only rough.", "The lowest plasmon is taken as the first energy at which ε₁ rises through zero with an ε₂ under 2, or under 5 if that zero is sharp. The strongest peak of energy loss can lie far higher."], "structure": {"cell": {"a": 8.201, "b": 12.395, "c": 4.507}, "sites": [["Ba", "4g", 0.0911, 0.3217, 0], ["Bi", "2b", 0, 0, 0.5], ["Se", "4g", 0.2184, 0.0604, 0], ["Se", "4h", 0.1329, 0.7903, 0.5]], "relaxed_in": "r²SCAN+rVV10", "starting_structure": "a calculated one from the Alexandria database"}, "values": {"unscreened_plasma_energy_of_free_electrons_eV": 1.83, "least_unscreened_plasma_energy_over_polarisations_eV": 1.34, "polarisation_of_plasmon_and_onset": "along b", "lowest_plasmon_eV": 1.59, "interband_onset_eV": null, "width_of_clear_window_above_plasmon_eV": 0.0, "reflectance_percent": {"450 nm": 29, "550 nm": 21, "633 nm": 19, "650 nm": 18}, "permittivity_at_633_nm": {"ε1": 6.3, "ε2": 1.1}, "dip_in_reflectance": {"wavelength_nm": 730, "reflectance_percent": 13}, "interband_ε2": {"0.5 eV": 12, "0.75 eV": 12, "1 eV": 7.7, "1.25 eV": 4.2, "1.5 eV": 1.8, "2 eV": 1.2, "3 eV": 5.9, "5 eV": 5.5}, "colour_CIELAB": {"L*": 54, "a*": 0, "b*": -12, "C*": 12}, "sunlight_absorbed_by_an_opaque_piece_percent": 73, "daylight_through_a_10_nm_film_percent": 77, "width_of_hyperbolic_range_eV": 0.0, "absorption_of_a_small_sphere_in_water_um2_per_um3": {"400 to 700 nm": 4.4, "700 to 1350 nm": 10}, "mean_interband_ε2_from_800_to_2500_nm": 7.5}, "ground_state": {"method": "r²SCAN+rVV10", "program": "dft", "energy_above_hull_meV_per_atom": 116, "magnetic_order": "none"}, "notes_on_the_results": {"notes": ["The free electrons' plasma energy is 1.83 eV (1.7 along a, 2.3 along b and 1.3 along c). The plasmon is given for light polarised along b, where the crystal conducts best. That polarisation's ε₁ first rises through zero at 0.51 eV, but with an ε₂ of 19 that is too damped to count as a plasmon. The lowest zero that is sharp, or has little loss, is the plasmon at 1.59 eV. By axis, the lowest plasmons are: none under 8 eV (a zero at 0.51 eV is too damped) along a, 1.59 eV (a zero at 0.51 eV is too damped) along b and none under 8 eV (a zero at 0.39 eV is too damped) along c.", "Up to 8 eV, the mean ε₂ of the transitions between bands has local peaks of 12 at 0.6 eV and 10 at 4.1 eV. For light polarised along b, the ε₂ of the transitions between bands is already over 1 at 0.3 eV, the lowest energy that is looked at, so no onset is given. But it falls under 1 higher up. Counting only energies below 5 eV, it stays there longest from 2.27 eV, and that stretch ends at 2.60 eV. It is over 1 at the plasmon, so no clear window, in which it would stay under 1, opens there.", "At 633 nm, by axis, ε is 6.7 + 1.1i along a, 3.9 + 1.7i along b and 8.4 + 0.54i along c. Depending on the polarisation, it reflects 20% along a, 13% along b and 24% along c, a contrast of 11 points.", "Between 0.5 and 5 eV, a small sphere of it in water absorbs with its most prominent peak at 1.45 eV, where its cross-section for each volume is 17 μm² per μm³ and ε is −2.2 + 3.2i for the polarisation that absorbs most. By 5 eV that cross-section has risen further, to 58. The sphere's plasmon needs ε₁ near −3.5 and a small ε₂.", "From 0.70 eV to 1.59 eV, ε₁ is negative for one polarisation and positive for another, and that is the widest of several such stretches. But to count as hyperbolic it has to be larger in size than ε₂ in both, and no such range is 0.05 eV wide. Within that stretch it comes nearest at 1.44 eV, where ε is 3.4 + 1.2i along a, −2.4 + 3.3i along b and 4.5 + 3.1i along c."]}, "run_times": {"this_property": ["r²SCAN+rVV10 single point with independent-particle optics (14 atoms, 144 k-points, 72-point k-mesh for the optics, 242 bands, k·p interpolation between the k-points): 73 s on 16 vCPUs (Intel Xeon)."]}}